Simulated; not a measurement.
{"formula": "Tb5Si3C", "space_group": "P6_3/mcm", "property": "electric field gradients and quadrupole couplings", "method": {"name": "r²SCAN", "program": "our DFT code", "known_error": "In our tests on 74 crystals, 83 quadrupole couplings of various elements lay typically 10% from the measured ones, and within 25% four times in five, though small ones can be far off."}, "notes": ["The gradients are for atoms at rest. Vzz is the tensor's principal value of largest size. A site's number counts its element's sites in the structure's order.", "In our tests on five metals of lanthanides with 4f in the core, each relaxed in both codes, our DFT code's and VASP's gradients at atoms other than the lanthanide and Pt differed by up to a quarter, and small ones and their asymmetries by more.", "The remaining notes are on the crystal's structure and ground state.", "Tb is calculated as trivalent, with its 4f electrons held in the core, so their moment and levels are left out. Its PAW file is pslibrary's, regenerated with an added f projector that was set by agreement with VASP."], "caution": "Some of these results are doubtful; see the notes after them.", "structure": {"cell": {"a": 8.475, "c": 6.494}, "sites": [["Tb", "4d", "1/3", "2/3", 0], ["Tb", "6g", 0.2219, 0, 0.25], ["Si", "6g", 0.589, 0, 0.25], ["C", "2b", 0, 0, 0]], "relaxed_in": "r²SCAN", "starting_structure": "a calculated one from the Materials Project"}, "values": {"sites": {"Tb1": {"Vzz_1e21_V_per_m2": null}, "Tb2": {"Vzz_1e21_V_per_m2": null}, "Si": {"Vzz_1e21_V_per_m2": 3.97, "asymmetry": 0.22}, "C": {"Vzz_1e21_V_per_m2": -1.22, "asymmetry": 0.0, "Vzz_axis": "along c"}}}, "ground_state": {"method": "r²SCAN", "program": "our DFT code", "energy_above_hull_meV_per_atom": 51, "magnetic_order_without_4f_moments": "none"}, "notes_on_the_results": {"notes": ["In 10²¹ V/m², Vzz comes out as −0.82 (asymmetry 0.00) at Tb1 and −13.4 (asymmetry 0.13) at Tb2. That isn't given as a value, since the 4f electrons are frozen as a round shell, which leaves out their own gradient.", "By Löwdin's projections, C's p orbital along the axis of Vzz holds 1.15 electrons, and the two across it 1.10 each on average. These counts move charge from anions to cations, so they compare only between sites with like neighbours, and to about 0.03 electron. In our tests an imbalance of under 0.2 electron followed the gradient poorly.", "At Si, a coarser mesh of k-points may change the gradient by up to a quarter, or by 0.04 × 10²¹ V/m² where it is small."]}, "run_times": {"this_property": ["Our DFT code, r²SCAN single point with electric field gradients, 2 runs (18 atoms): 9 s (288 k-points) and 12 s (640 k-points) on 16 vCPUs (AMD EPYC).", "Our DFT code, r²SCAN single point (18 atoms, 288 k-points): 13 s on 16 vCPUs (AMD EPYC).", "Together these used 9.1 vCPU-minutes."]}}